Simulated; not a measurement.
{"what": "Decomposition of MoCl3 in the gas", "formula": "MoCl3", "about": "The first step by which one uncharged molecule falls into two, in the gas, which competes with atomic layer deposition. Routes of several steps, chains of radicals, reactions between molecules and those on surfaces weren't searched, and any of them can be far faster. The molecule is a precursor, a co-reactant or a possible by-product of a cycle that deposits a conductor, and may never have been made. Formulas show which atoms are joined, and no multiple bonds.", "method": {"program": "The DFT code, in Gaussian basis sets, with all electrons and scalar relativity (X2C), but for the values that are marked as in plane waves.", "search": "The learned potential OrbMol-v2 searched each species' shapes, conformers and spins. It also ranked the breaking of every bond outside a ring, and the usual eliminations, in which an atom or group moves through a ring of up to six to another that then leaves. It sought the saddles of up to six with low products. DFT followed the loss of each ligand from a metal, and what the potential found likeliest of the rest. Retro-ene steps, those that break two bonds of a ring, and most within one alkyl group weren't searched.", "structures": "The lowest few forms of each low spin, and the saddles, were relaxed in PBE0-D3(BJ), which also gave the harmonic vibrations. That used x2c-TZVPPall on C and H, and the energies' basis on other atoms.", "energies": "Single points on those structures, each with a search for lower electronic states, in x2c-TZVPPall (quadruple zeta from K on) with added diffuse functions, and with no counterpoise correction. Open shells are unrestricted, and so is a singlet where that lowers it. Each species has the spin that is lowest in ωB97M-V, which is the main method, and a saddle has the molecule's. ωB97M(2) is a double hybrid, which can fail badly for a partly filled d shell.", "CCSD(T)": "On restricted Hartree–Fock orbitals, in x2c-TZVPPall, plus MP2's change on going to x2c-QZVPPall with added diffuse functions. Hf to Hg instead have cc-pwCVTZ-PP and cc-pwCVQZ-PP, with core potentials. The valence is correlated, with any shells just under it. It isn't extrapolated to a complete basis.", "plane_waves": "Four functionals that are used on metals' surfaces are shown for comparison, and enter no rate. They are PAW single points on the same structures and spins, with 10 Å or more between periodic images, and cutoffs centred on 510 or 570 eV. RPBE has no dispersion, and optB88-vdW is close kin to rev-vdW-DF2, so their agreement shows little.", "thermal_terms": "An ideal gas of rigid rotors with unscaled harmonic vibrations, in one conformer. The entropy of modes under about 100 cm⁻¹ is damped by Grimme's formula. All the methods share these terms, and the spin–orbit shift.", "charges_and_bond_orders": "Intrinsic charges come from the DFT code's own form of intrinsic atomic orbitals, and bond orders are Wiberg–Mayer indices in similar orbitals.", "rates": "A channel with a saddle has transition-state theory's rate, with no tunnelling. One without is a rough ceiling, as no path was calculated: the equilibrium constant, times the rate at which its products would rejoin at every collision of hard spheres 5 Å across. That ceiling and kT/h cap every channel. A barrier to rejoining, a change of spin or the need to line up can make the real rate lower by powers of ten. Each is then slowed to 100 Pa of N2 by Lindemann and Hinshelwood's formula, with strong collisions and harmonic states. They're forward rates alone, and an error of 10 kJ/mol changes one 8-fold at 300 °C. The shared entropies' error can be tenfold too, and isn't in the spread."}, "check_against_measurements": "On 30 measured transition metals' bond enthalpies (nearly all to F, Cl or methyl, and none of them to Zr or Hf), ωB97M-V is off by a mean of 18 kJ/mol (4.8%), and passes the marks that were set beforehand. Against 5 measured rates of silanes' and aluminium alkyls' eliminations at high pressure, the rates were off by a mean factor of 18.1 in ωB97M-V, 19.8 in PBE0-D3(BJ) and 86.0 in r²SCAN-D4. As free-energy barriers, in ωB97M-V, 8 differences between them of over 0.2 eV (0.68 on average) were 29% off, and 100% had the right sign. So ωB97M-V missed our pass mark (tenfold, with differences under 50% off and 85% right in sign). No transition metal's rate was checked, nor the slowing at low pressure.", "searched": {"starts_of_the_molecule": 26, "channels_ranked_by_the_learned_potential": 2, "saddles_sought": 0, "saddles_that_it_found": 0}, "channels": [{"reaction": "MoCl3 → MoCl2 + Cl", "how": "a ligand leaves the metal", "products_less_the_molecule": {"enthalpy_at_298_K_kJ_per_mol": {"ωB97M-V": 383.2, "PBE0-D3(BJ)": 385.0, "r²SCAN-D4": 393.8, "ωB97M(2)": 386.7, "CCSD(T)": 378.0}, "agreement": "They agree on its sign, and span 16 kJ/mol, or 4% of ωB97M-V's.", "the_same_in_plane_waves": {"rev-vdW-DF2": 411.8, "r²SCAN+rVV10": 395.8, "optB88-vdW": 406.1, "RPBE": 380.3}, "spin–orbit_shift_within_those_kJ_per_mol (self-consistent two-component PBE0's)": -3.7, "PBE0-D3(BJ)_entropy_at_298_K_and_1_bar_J_per_mol_K": 135}, "ceiling_on_the_forward_rate_at_300_°C": {"log10_per_s_in_100_Pa_of_N2": {"ωB97M-V": -21.2, "PBE0-D3(BJ)": -21.3, "r²SCAN-D4": -22.1, "ωB97M(2)": -21.5, "CCSD(T)": -20.7}, "in_ωB97M-V": {"at_high_pressure": {"log10_per_s": -18.0, "Arrhenius_energy_kJ_per_mol": 383, "log10_of_the_prefactor_per_s": 17.0}, "log10_of_the_share_of_10_Pa_of_this_reactant_that_this_step_alone_would_split_at_equilibrium": -11.9}}}], "these_channels_together": {"conditions": "10 Pa of the vapour in 100 Pa of N2. In ωB97M-V at 300 °C the fastest is MoCl3 → MoCl2 + Cl, which has only a ceiling. It's for single molecules, with no oligomer counted.", "fastest_of_them_at_300_°C": "the same in every method", "log10_of_the_ceiling_on_the_forward_rate_per_s": {"100 °C": {"ωB97M-V": -39.2, "PBE0-D3(BJ)": -39.4, "r²SCAN-D4": -40.6, "ωB97M(2)": -39.6, "CCSD(T)": -38.5}, "200 °C": {"ωB97M-V": -28.2, "PBE0-D3(BJ)": -28.4, "r²SCAN-D4": -29.3, "ωB97M(2)": -28.6, "CCSD(T)": -27.7}, "300 °C": {"ωB97M-V": -21.2, "PBE0-D3(BJ)": -21.3, "r²SCAN-D4": -22.1, "ωB97M(2)": -21.5, "CCSD(T)": -20.7}, "400 °C": {"ωB97M-V": -16.3, "PBE0-D3(BJ)": -16.4, "r²SCAN-D4": -17.1, "ωB97M(2)": -16.5, "CCSD(T)": -15.9}}, "spread_across_methods_in_powers_of_ten": {"100 °C": 2.1, "200 °C": 1.7, "300 °C": 1.4, "400 °C": 1.1}, "°C_at_which_the_ceiling_on_the_forward_rate_reaches_0.01_per_s": {"ωB97M-V": "over 800", "PBE0-D3(BJ)": "over 800", "r²SCAN-D4": "over 800", "ωB97M(2)": "over 800", "CCSD(T)": "over 800"}, "°C_at_which_MoCl3 → MoCl2 + Cl_alone_would_split_1%_of_10_Pa_of_its_reactant_at_equilibrium": {"ωB97M-V": "over 800", "PBE0-D3(BJ)": "over 800", "r²SCAN-D4": "over 800", "ωB97M(2)": "over 800", "CCSD(T)": "over 800"}}, "species": [{"species": "MoCl3", "spin_in_ωB97M-V": "quartet", "spins_relaxed_in_DFT": ["doublet", "quartet"], "other_low_spins'_electronic_energies_over_it_kJ_per_mol": {"broken-symmetry doublet": {"ωB97M-V": 62.2, "PBE0-D3(BJ)": 64.0, "r²SCAN-D4": 52.4, "ωB97M(2)": 66.1}}, "in_PBE0-D3(BJ)": {"ligands": [{"ligand": "Cl", "count": 3, "distances_Å": {"Mo–Cl": [2.239]}, "summed_bond_order": 0.98, "intrinsic_charge_e": -0.34}], "centre's_charge_e": {"intrinsic": 1.01, "Bader": 1.56}, "dipole_moment_D": 0.0, "highest_filled_level_eV": -7.32, "orbital_gap_eV": 3.84, "zero_point_energy_kJ_per_mol": 9.2, "entropy_at_298_K_J_per_mol_K": 345, "atoms_Å": "Mo 0.000 0.000 0.000; Cl 1.322 0.507 -1.734; Cl -2.145 0.639 -0.002; Cl 0.824 -1.147 1.737"}}, {"species": "MoCl2", "spin_in_ωB97M-V": "quintet", "spins_relaxed_in_DFT": ["singlet", "triplet", "quintet"], "in_PBE0-D3(BJ)": {"ligands": [{"ligand": "Cl", "count": 2, "distances_Å": {"Mo–Cl": [2.263]}, "summed_bond_order": 0.94, "intrinsic_charge_e": -0.41}], "centre's_charge_e": {"intrinsic": 0.82, "Bader": 1.15}, "atoms_Å": "Mo 0.000 0.000 0.000; Cl -2.163 0.618 -0.239; Cl 0.970 -1.372 1.515"}}, {"species": "Cl", "spin_in_ωB97M-V": "doublet"}], "relaxed_again_in_plane_waves": {"method": "From the same search, relaxed in rev-vdW-DF2 with the spin held, and with vibrations by finite differences. Its entropy is harmonic, at 1 bar, with softer modes raised to 50 cm⁻¹.", "species": [{"species": "MoCl3", "in_rev-vdW-DF2": {"spin": "quartet", "entropy_at_298_K_J_per_mol_K": 351, "wavenumbers_cm⁻¹_(imaginary_as_negative)": "73 97 97 368 431 431"}, "other_low_spins'_electronic_energies_over_it_kJ_per_mol": {"doublet": {"rev-vdW-DF2": 54.2, "r²SCAN+rVV10": 49.3, "optB88-vdW": 52.4, "RPBE": 56.5}}}]}, "run_times": ["search over shapes, conformers and spins, with the learned potential OrbMol-v2, 2 runs (3 to 4 atoms): 17 to 30 s each on 4 vCPUs (AMD EPYC).", "rev-vdW-DF2 relaxations and vibrations in plane waves, in the DFT code (4 atoms): 3,004 s on 8 vCPUs (AMD EPYC).", "single points in four functionals in plane waves, in the DFT code, 5 runs (1 to 4 atoms): 93 to 276 s each on 8 vCPUs (AMD EPYC).", "PBE0-D3(BJ) relaxations and vibrations, in the DFT code, 3 runs (1 to 4 atoms): 5 to 2,187 s each on 4 vCPUs (AMD EPYC).", "single points in four functionals, with PBE0's charges and bond orders, in the DFT code, 4 runs (1 to 4 atoms): 4 to 298 s each on 4 vCPUs (AMD EPYC).", "survey of the ways to fall apart, with the learned potential OrbMol-v2 (4 atoms): 26 s on 4 vCPUs (AMD EPYC).", "PBE0 single points without and with spin–orbit coupling, in the DFT code, 3 runs (2 to 4 atoms): 3 to 42 s each on 4 vCPUs (AMD EPYC).", "CCSD(T) in a triple-zeta basis, and MP2 in a quadruple-zeta one, in the DFT code, 2 runs (3 to 4 atoms): 49 to 146 s each on 8 vCPUs (AMD EPYC).", "CCSD(T) in a triple-zeta basis, and MP2 in a quadruple-zeta one, in the DFT code (1 atoms): 3 s on 4 vCPUs (AMD EPYC)."]}